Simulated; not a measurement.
{"formula": "TiTaC2", "space_group": "R-3m", "property": "surface energy and work function", "of": {"face": "(1 0 -1 1)", "terminations": ["C, with Ta at 0.66 Å beneath it as cut", "Ti, with C at 0.67 Å beneath it as cut"]}, "method": {"name": "r²SCAN on a slab", "program": "dft", "known_error": "In our r²SCAN tests, work functions were 0.2 eV too low on average and up to 0.7 (37 faces of 16 crystals), and five elements' mean surface energies within 21% of measurement; compounds' are untested."}, "notes": ["The surface stress is rough: in our test on one face of a metal, it went from 0.8 to 1.9 N/m with the mesh and the thickness.", "The slab's two sides differ, so its energy and stress are their means, and any pair of numbers is in the order of the terminations.", "The slab is bare and stoichiometric. A learned potential (PET-OMat) chose its cut and starting positions, from which r²SCAN relaxed it, with its middle held. A reconstruction may have been missed, and no other thickness was tried.", "The values leave out spin–orbit coupling."], "caution": "The crystal's structure or ground state is in some doubt; see the notes after the results.", "values": {"mean_surface_energy_J_per_m2": 3.5, "work_function_eV": [5.31, 3.15], "mean_tensile_surface_stress_averaged_over_directions_N_per_m": 0.6, "outer_atoms_move_out_from_slab_middle_A": [{"C": -0.16}, {"Ti": -0.21}]}, "structure": {"cell": {"a": 3.114, "c": 15.209}, "sites": [["Ti", "3a", 0, 0, 0], ["Ta", "3b", 0, 0, 0.5], ["C", "6c", 0, 0, 0.251]], "relaxed_in": "r²SCAN", "starting_structure": "a calculated one from the Materials Project", "slab": {"atoms": 24, "thickness_A": 15.9, "surface_cell": {"a": 3.11, "b": 5.38, "gamma": 106.8}}}, "ground_state": {"method": "r²SCAN", "program": "dft", "energy_above_hull_meV_per_atom": 10, "magnetic_order": "none"}, "notes_on_the_results": {"notes": ["The cut breaks 18.7 Ti–C (2.19 Å), 18.7 Ti–Ta (3.11 Å), 12.5 Ta–C (2.21 Å), 12.5 Ta–Ta (3.11 Å) and 12.5 Ti–Ti (3.11 Å) bonds per nm², for the two new faces together.", "Another cut of this face gives 3.17 J/m².", "The remaining notes are on the crystal's structure and ground state.", "The crystal lies 10 meV per atom above another structure of this formula, one from our own calculations in space group I4_1/amd."]}, "run_times": {"this_property": ["The learned potential PET-OMat, first guess at the structure, which DFT may not use (4 atoms): 8 s on 4 vCPUs (Intel Xeon).", "The learned potential PET-OMat, screening and relaxations of candidate slabs, 3 runs (at most 112 atoms): from 34 s (1 face) to 71 s (12 faces) on 16 vCPUs (AMD EPYC), summing to 2.4 min.", "r²SCAN relaxation in a fixed cell (28 atoms, 72 k-points, cell with vacuum, 5 steps): 2.2 min on 4 vCPUs (Intel Xeon Platinum 8259CL).", "r²SCAN relaxation in a fixed cell, 3 runs (cell with vacuum): from 25 s to 68 s (both of those: 24 atoms, 84 k-points, 6 steps) on 16 vCPUs (AMD EPYC), summing to 2.7 min.", "r²SCAN single point (28 atoms, 162 k-points, cell with vacuum): 3 s on one H100 GPU.", "r²SCAN single point, 2 runs (4 atoms): 48 s (4,950 k-points) and 68 s (4,860 k-points) on 4 vCPUs.", "r²SCAN single point, 5 runs: from 25 s (8 atoms, 2,475 k-points) to 96 s (48 atoms, 99 k-points, cell with vacuum) on 16 vCPUs (AMD EPYC), summing to 4.3 min.", "Together these used 2.8 vCPU-hours and 3 s of an H100.", "These runs were for 4 cuts of its faces together."]}}